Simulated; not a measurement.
{"formula": "Fe3Ni", "space_group": "P4/mmm", "property": "relaxed structure and formation energy", "method": {"name": "r²SCAN", "program": "dft", "known_error": "On magnetic metals in our tests, it missed measured formation enthalpies by 0.08 eV per atom and volumes by 2% on average. Its competing phases and elements may have used any of our builds. Put on one zero, their energies agreed within 0.13 meV per atom in nine of ten, but about one magnetic run in fifty ended in another state."}, "notes": ["A learned potential took the relaxation's first steps, and DFT finished it. No distortion of lower symmetry was looked for, except any that an order of spins or orbitals brings, so the crystal may be unstable against one.", "The hull is built from a list of measured and predicted phases of these elements, in the same method. Most of those were relaxed by a learned potential and then loosely by DFT, which in a few left the potential's cell as it was.", "In our tests the cohesive energies of 22 transition metals missed by 0.4 eV per atom on average, and a compound carries its elements' errors in proportion.", "The states at the Fermi level are averaged over about 0.1 eV.", "A label such as Fe1 counts that element's sites, in the structure's order.", "The formation energy is relative to ferromagnetic bcc Fe and ferromagnetic fcc Ni.", "r²SCAN puts the magnetic metals Cr, Fe and Co too low in energy beside many of their compounds, so one that has been made can seem unstable, most of all where that element is among its competing phases. In our tests, the formation energies of CoSb, Co₂P, Zr₂Co, HfCo₂, FeGe, FeSi and Cr₃Si lay about 0.1 to 0.2 eV per atom above measured ones, but those of Pt's alloys with Cr or Fe (CrPt₃, FePt, FePt₃ and Fe₃Pt) lay about as far below.", "r²SCAN can give a metal moments that are too large, or that the real one lacks, and can choose the wrong order."], "caution": "Some of these results are doubtful; see the notes after them.", "values": {"formation_energy_eV_per_atom": -0.039, "energy_above_hull_meV_per_atom": 27, "cohesive_energy_eV_per_atom": 4.7, "band_gap_eV": 0.0, "states_at_fermi_level_per_eV_per_atom": 0.78, "unenhanced_sommerfeld_coefficient_mJ_per_K2_per_mol_of_atoms": 1.83, "density_g_per_cm3": 8.1, "volume_Å3_per_atom": 11.59, "magnetic_order": "ferromagnetic", "kind_of_order_is_decided_in_this_method": true, "net_moment_μB_per_formula_unit": 9.28, "dimensions_of_bonding": 3, "is_polar": false, "nearest_neighbours_Å": {"Fe–Fe": 2.47, "Fe–Ni": 2.47}, "neighbours": {"Fe1": "12 Fe (8 at 2.47 and 4 at 2.85 Å) and 2 Ni at 2.85 Å", "Fe2": "10 Fe (4 at 2.47, 1 at 2.84 and 5 at 2.85 Å) and 4 Ni at 2.47 Å", "Ni": "10 Fe (8 at 2.47 and 2 at 2.85 Å) and 4 Ni at 2.85 Å"}, "lowest_mixture_of_other_formulas": [{"formula": "Fe8Ni", "space_group": "I4/mmm", "share_of_atoms": 0.643, "formation_energy_eV_per_atom": -0.044, "structure_is_from": "Alexandria"}, {"formula": "FeNi", "space_group": "P4/mmm", "share_of_atoms": 0.357, "formation_energy_eV_per_atom": -0.105, "structure_is_from": "the Materials Project"}], "energy_above_that_mixture_meV_per_atom": 27}, "structure": {"cell": {"a": 2.854, "c": 5.693}, "sites": [["Fe", "1a", 0, 0, 0], ["Fe", "2h", 0.5, 0.5, 0.2494], ["Ni", "1b", 0, 0, 0.5]], "relaxed_in": "r²SCAN", "before_relaxation": {"source": "a calculated one from the Alexandria database", "space_group": "P4/mmm", "cell": {"a": 2.89, "c": 5.578}, "sites": [["Fe", "1a", 0, 0, 0], ["Fe", "2h", 0.5, 0.5, 0.2485], ["Ni", "1b", 0, 0, 0.5]]}}, "notes_on_the_results": {"notes": ["In a separate calculation of its elastic constants at 0 K, a strain lowered the structure's energy, so it came out mechanically unstable. These values are for it undistorted.", "Another structure of this formula, one from the Materials Project in space group Fm-3m, is level with the crystal, and has nearly the same volume."]}, "run_times": {"relaxation_and_ground_state": ["The learned potential PET-OMat, first guess at the structure, which DFT may not use (4 atoms): 9 s on 4 vCPUs (AMD EPYC).", "r²SCAN single point, 18 runs: from 6 s (4 atoms, 192 k-points, spin-polarised) to 25 s (8 atoms, 400 k-points, spin-polarised, light settings) on 4 vCPUs (AMD EPYC), summing to 3.7 min.", "r²SCAN single point (16 atoms, 180 k-points, spin-polarised, light settings): 9 s on 16 vCPUs (AMD EPYC).", "r²SCAN relaxation (4 atoms, 810 k-points, spin-polarised, 6 steps): 15 s on 4 vCPUs (AMD EPYC).", "r²SCAN relaxation, 4 runs (spin-polarised): from 9 s (8 atoms, 392 k-points, 7 steps) to 18 s (4 atoms, 4,536 k-points, 6 steps) on 16 vCPUs (AMD EPYC), summing to 50 s.", "r²SCAN single point (4 atoms, 648 k-points, spin-polarised, light settings): 25 s on 4 vCPUs (AMD EPYC).", "r²SCAN single point with band energies (4 atoms, 4,536 k-points, bands at 369 k-points, spin-polarised): 14 s on 16 vCPUs (AMD EPYC).", "Together these used 37 vCPU-minutes."]}}